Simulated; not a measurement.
{"formula": "(H3O)2HfF6", "space_group": "C2/c", "property": "spin–orbit splittings at the band edges", "method": {"name": "r²SCAN with spin–orbit coupling", "program": "dft", "known_error": "In our tests on 11 semiconductors with no atom heavier than tellurium, r²SCAN's split-off energies were typically 5% under the measured ones (in Carrier and Wei, arXiv:cond-mat/0403409), while its gaps are usually too narrow, and its spin splittings have had only one test against measurement (Sakano et al., arXiv:1205.3005)."}, "notes": ["The bands, and so the gap, were made self-consistent with spin–orbit coupling, with no atom moved.", "The crystal has an inversion, which with time reversal keeps every level twofold, so no band's spins are split.", "Coordinates of k are in the reciprocal axes of the conventional cell.", "The remaining notes are on the crystal's structure and ground state.", "The gap in r²SCAN+rVV10 is typically 20 to 30% too narrow, by our tests."], "structure": {"cell": {"a": 6.882, "b": 12.464, "c": 6.616, "beta": 109.41}, "sites": [["Hf", "4e", 0, 0.0497, 0.25], ["O", "8f", 0.0689, 0.323, 0.0014], ["H", "8f", 0.0847, 0.3194, 0.5726], ["H", "8f", 0.1159, 0.2692, 0.121], ["H", "8f", 0.116, 0.3983, 0.0559], ["F", "8f", 0.0072, 0.091, 0.5563], ["F", "8f", 0.1873, 0.1895, 0.3047], ["F", "8f", 0.2028, 0.5008, 0.1411]], "relaxed_in": "r²SCAN+rVV10", "starting_structure": "a guess, made by putting other elements into another crystal's structure, and relaxing or resizing it with learned potentials"}, "values": {"r²SCAN_gap_without_the_coupling_eV": 7.99, "r²SCAN_gap_with_the_coupling_eV": 7.98, "valence_top_at": "Γ", "conduction_bottom_at": "zone-boundary point k = (0, 1, 0)", "valence_spin_splitting_meV": 0, "valence_spin_splitting_coefficient_α_eV_Å": 0, "conduction_spin_splitting_meV": 0, "conduction_spin_splitting_coefficient_α_eV_Å": 0}, "ground_state": {"method": "r²SCAN+rVV10", "program": "dft", "energy_above_hull_meV_per_atom": 0, "magnetic_order": "none"}, "notes_on_the_results": {"notes": ["Without the coupling, neither edge is a threefold level that lies clear of the other bands, so no split-off energy is given."]}, "run_times": {"this_property": ["r²SCAN single point (30 atoms, 36 k-points): 17 s on 4 vCPUs (Intel Xeon).", "r²SCAN single point (30 atoms, 135 k-points): 11 s on 16 vCPUs (Intel Xeon).", "r²SCAN single point with band energies, 2 runs (30 atoms, 36 k-points): 10 s (bands at 48 k-points) and 16 s (bands at 98 k-points) on 16 vCPUs (Intel Xeon).", "r²SCAN+SOC single point with band energies (30 atoms, 36 k-points, with a search for the band edges over many further k-points): 26 s on 16 vCPUs (Intel Xeon).", "Together these used 18 vCPU-minutes."]}}